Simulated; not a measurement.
{"material": "I4/m Zr₅Te₄(100) on Pnma Ni₃B(011)", "family": "joints between two conductors", "design": {"substrate": "Ni3B", "film": "Zr5Te4", "fit": 1}, "method": "One abrupt interface between two stoichiometric slabs in vacuum, at 0 K, with the film strained to the substrate. Indices are on the axes of each space group's standard setting. Each crystal was relaxed beforehand in r²SCAN+rVV10 in VASP. The learned potential PET-MAD ranked its faces and endings, and with D3 chose the arrangement, and but for magnetic metals and some other magnets set the film's thinning and inner displacements and each slab's far face, which DFT holds as they are. r²SCAN+rVV10 in our DFT code (PAW, 480 eV, dipole correction) relaxed up to 6 Å on each side of the interface, and the same atoms of each slab alone, for up to three pairs of endings. The values are those of the pair with the highest work of separation less the cost of its two cuts, which is the potential's less what the bare slabs gain in DFT.", "check_against_measurements": {"summary": "The works were compared with published values for 30 pairs. The 6 pairs of solid elements, whose values rest on estimated surface energies, were 0.27 J/m² off (root mean square), but the 24 of a metal on a carbide, nitride or boride, mostly measured as liquid drops and then raised by 28% (the median by which the solid metals' calculated surface energies exceed their liquids' measured surface tensions), were 1.3 J/m² too high on average, and their differences hardly beat predicting none (1.15 against 1.26 J/m²). The work functions of 41 faces, nearly all of elements, were 0.31 eV off, and 0.11 eV too low on average. Works between other compounds, and the distance, are unchecked. About a fifth of the library was added after this comparison: most of its magnets, ordered alloys and semimetals, every crystal of over 24 atoms, and those with Pr, Nd or a noble gas.", "properties": {"work of separation": {"bar": "missed, with an error in a change of 1.18 J/m², against a bar of 0.45 and 1.44 for predicting no change", "least_change_taken_as_resolved": "1.45 J/m²"}, "contact potential": {"bar": "missed, with an error in a change of 0.41 eV, against a bar of 0.30 and 0.82 for predicting no change", "least_change_taken_as_resolved": "0.45 eV"}}}, "warnings": ["Nothing tests how far the two crystals would react in time, or whether this interface could be grown. Other faces, endings or oxygen contents can give very different values."], "caution": "Some of these results are doubtful; see the notes after them.", "substrate": {"formula": "Ni3B", "space_group": "Pnma", "lattice_lengths_A": [5.139, 6.54, 4.328], "face": "(011)", "cells_in_the_ending": 1, "outer_planes_before_relaxing": "Ni₂, Ni₂ at 0.3 Å, B₂ at 0.7 Å, Ni₂ at 1.0 Å", "on_the_relaxed_bare_face": "each element's outermost atom lies at a depth of 0.0 Å for Ni and 0.5 Å for B", "bare_work_function_eV": 4.89}, "film": {"formula": "Zr5Te4", "space_group": "I4/m", "lattice_lengths_A": [10.804, 10.804, 3.87], "face": "(100)", "cells_in_the_ending": 1, "outer_planes_before_relaxing": "Te, Zr at 1.0 Å, Zr at 1.6 Å, Te at 2.5 Å", "on_the_relaxed_bare_face": "each element's outermost atom lies at a depth of 0.0 Å for Te and 1.1 Å for Zr", "note": "The lattice lengths are the unstrained crystal's, and the bare levels the strained film's.", "bare_work_function_eV": 3.52}, "fit": "2 cells of Zr₅Te₄(100) on 2 of Ni₃B(011), with [001] along [01-1], in 80.6 Å² and 182 atoms; the film is strained by +1.3% and −4.9% in the plane and +2.4% along its normal", "values": {"work_of_separation_J_per_m2": 2.61, "shortest_distance_across_A": 2.39, "contact_potential_eV": -1.37}, "standard_errors": {}, "definitions": {"work_of_separation_J_per_m2": "The energy to part the interface into two relaxed slabs, with the film still strained.", "shortest_distance_across_A": "The shortest distance between an atom of the substrate and one of the film.", "contact_potential_eV": "The film's work function less the substrate's, on the bare faces that join."}, "search": ["the learned potential PET-MAD, with D3's dispersion, relaxed 64 placings of 3 pairs of endings, and has a work of separation of 2.75 J/m² for this one", "Ni₃B ends, before relaxing and in one cell of its face, in Ni₂, Ni₂ at 0.3 Å, B₂ at 0.7 Å, Ni₂ at 1.0 Å", "Zr₅Te₄ ends, before relaxing and in one cell of its face, in Te, Zr at 1.0 Å, Zr at 1.6 Å, Te at 2.5 Å"], "other_endings": ["in the same DFT with Ni₃B ending in Ni, Ni at 0.9 Å, Ni₂ at 1.2 Å, B₂ at 1.6 Å (the cut goes through a plane of Ni₂, and leaves it partly filled, with Ni), which ranks 0.35 J/m² behind: contact potential −1.07 eV and work of separation 2.53 J/m², with a bare work function of 4.59 eV for Ni₃B and Te–Ni nearest across (its joined cell's furthest atom, of Zr, moved 2.89 Å; less sure, for a rearranged joined cell and the start of a reaction or of mixing)", "in the same DFT with Ni₃B ending in Ni₂, B₂ at 0.3 Å, Ni₂ at 0.7 Å, Ni₂ at 1.4 Å, which ranks 0.77 J/m² behind: contact potential −1.05 eV and work of separation 2.11 J/m², with a bare work function of 4.57 eV for Ni₃B and Te–B nearest across (its joined cell's furthest atom, of Zr, moved 2.36 Å; less sure, for a rearranged joined cell)"], "bonding": "shortest distance across 2.39 Å (Te–Ni, the film's atom first); contacts within 1.17 times their covalent radii and 0.7 Å of both atoms' shortest: Te–Ni 7.4 per nm² at 2.39–2.75 Å, Zr–B 5.0 per nm² at 2.45–2.95 Å, Zr–Ni 27.3 per nm² at 2.52–3.15 Å", "structure": {"cell_A": [[0.0, 7.842, 0.0], [-10.278, 0.0, 0.0], [0.0, 0.0, 44.8]], "symbols": "Ni Ni Ni Ni B B Ni Ni Ni Ni B B Ni Ni Ni Ni Ni Ni Ni Ni B B Ni Ni Ni Ni B B Ni Ni Ni Ni Ni Ni Ni Ni B B Ni Ni Ni Ni B B Ni Ni Ni Ni Ni Ni Ni Ni B B Ni Ni Ni Ni B B Ni Ni Ni Ni Ni Ni Ni Ni B B Ni Ni Ni Ni B B Ni Ni Ni Ni Ni Ni Ni Ni B B Ni Ni Ni Ni B B Ni Ni Ni Ni Ni Ni Ni Ni B B Ni Ni Ni Ni B B Ni Ni Ni Ni Ni Ni Ni Ni B B Ni Ni Ni Ni B B Ni Ni Ni Ni Te Zr Zr Te Zr Te Zr Zr Te Te Zr Zr Te Zr Te Zr Zr Te Te Zr Zr Te Zr Te Zr Zr Te Te Zr Zr Te Zr Te Zr Zr Te Te Zr Zr Te Zr Te Zr Zr Te Te Zr Zr Te Zr Te Zr Zr Te", "substrate_atoms": 128, "positions_from_the_learned_potential_A": [[-5.08, 1.82, 7.01], [-2.63, 5.74, 7.02], [-0.8, 7.35, 7.17], [-1.77, 3.43, 7.17], [-3.21, 2.11, 7.46], [-4.5, 6.03, 7.46], [-3.56, 0.01, 7.71], [-4.15, 3.94, 7.71], [-1.72, 1.35, 8.49], [-0.85, 5.27, 8.5], [-1.98, 7.02, 8.73], [-0.59, 3.1, 8.73], [-4.2, 1.86, 9.21], [-3.51, 5.78, 9.21], [-0.16, 7.48, 9.54], [-2.41, 3.56, 9.54], [-4.99, 4.09, 10.37], [-2.72, 0.17, 10.37], [-0.95, 1.9, 10.72], [-1.62, 5.82, 10.72], [-3.17, 4.58, 11.07], [-4.54, 0.66, 11.07], [-3.49, 2.36, 11.42], [-4.22, 6.28, 11.42], [-1.64, 3.77, 12.08], [-0.93, 7.69, 12.08], [-1.96, 1.56, 12.43], [-0.6, 5.48, 12.43], [-4.21, 4.23, 12.77], [-3.5, 0.31, 12.77], [-0.14, 2.01, 13.12], [-2.43, 5.93, 13.12], [-5.0, 6.51, 13.98], [-2.71, 2.58, 13.98], [-0.93, 4.29, 14.33], [-1.64, 0.37, 14.33], [-3.17, 6.96, 14.67], [-4.53, 3.04, 14.67], [-3.5, 4.75, 15.02], [-4.21, 0.83, 15.02], [-1.65, 6.16, 15.68], [-0.93, 2.24, 15.69], [-1.98, 3.93, 16.04], [-0.6, 0.03, 16.04], [-4.2, 6.62, 16.37], [-3.55, 2.7, 16.38], [-0.15, 4.4, 16.73], [-2.43, 0.5, 16.73], [-5.0, 1.06, 17.59], [-2.76, 4.99, 17.57], [-0.89, 6.68, 17.87], [-1.74, 2.74, 17.92], [-3.21, 1.45, 18.34], [-4.53, 5.37, 18.41], [-3.49, 7.16, 18.64], [-4.18, 3.22, 18.73], [-1.6, 0.65, 19.33], [-1.01, 4.57, 19.26], [-1.93, 6.34, 19.49], [-0.61, 2.44, 19.45], [-4.39, 1.17, 20.06], [-3.34, 5.09, 20.06], [-0.14, 6.64, 20.22], [-2.36, 2.7, 20.42], [-10.22, 1.82, 7.01], [-7.77, 5.74, 7.02], [-5.93, 7.35, 7.17], [-6.91, 3.43, 7.17], [-8.35, 2.11, 7.46], [-9.64, 6.03, 7.46], [-8.7, 0.01, 7.71], [-9.29, 3.94, 7.71], [-6.86, 1.35, 8.49], [-5.99, 5.27, 8.5], [-7.12, 7.02, 8.73], [-5.73, 3.1, 8.73], [-9.34, 1.86, 9.21], [-8.65, 5.78, 9.21], [-5.3, 7.48, 9.54], [-7.55, 3.56, 9.54], [-10.13, 4.09, 10.37], [-7.86, 0.17, 10.37], [-6.09, 1.9, 10.72], [-6.76, 5.82, 10.72], [-8.31, 4.58, 11.07], [-9.68, 0.66, 11.07], [-8.63, 2.36, 11.42], [-9.36, 6.28, 11.42], [-6.78, 3.77, 12.08], [-6.07, 7.69, 12.08], [-7.1, 1.56, 12.43], [-5.74, 5.48, 12.43], [-9.35, 4.23, 12.77], [-8.64, 0.31, 12.77], [-5.28, 2.01, 13.12], [-7.57, 5.93, 13.12], [-10.14, 6.51, 13.98], [-7.85, 2.58, 13.98], [-6.07, 4.29, 14.33], [-6.78, 0.37, 14.33], [-8.31, 6.96, 14.67], [-9.67, 3.04, 14.67], [-8.64, 4.75, 15.02], [-9.35, 0.83, 15.02], [-6.77, 6.16, 15.68], [-6.07, 2.25, 15.7], [-7.09, 3.94, 16.03], [-5.74, 0.02, 16.04], [-9.33, 6.62, 16.36], [-8.63, 2.7, 16.37], [-5.28, 4.41, 16.78], [-7.55, 0.5, 16.73], [-10.12, 1.09, 17.57], [-7.85, 4.98, 17.54], [-6.03, 6.62, 17.93], [-6.82, 2.77, 17.96], [-8.3, 1.49, 18.33], [-9.67, 5.43, 18.3], [-8.61, 7.17, 18.6], [-9.3, 3.26, 18.66], [-6.73, 0.64, 19.31], [-6.06, 4.59, 19.48], [-7.04, 6.51, 19.63], [-5.81, 2.46, 19.58], [-9.5, 1.2, 19.95], [-8.46, 5.16, 19.9], [-5.17, 6.69, 20.28], [-7.59, 2.59, 20.42], [-9.39, 6.04, 37.79], [-7.54, 0.16, 36.65], [-0.4, 0.16, 36.01], [-5.78, 6.04, 35.37], [-8.81, 2.12, 34.71], [-1.57, 2.12, 34.19], [-6.79, 0.16, 33.38], [-10.2, 0.16, 32.69], [-4.16, 0.15, 32.22], [-8.23, 2.13, 31.72], [-2.22, 2.1, 31.29], [-5.6, 2.12, 30.62], [-0.63, 0.15, 29.78], [-3.63, 0.15, 29.22], [-6.61, 0.17, 28.65], [-1.66, 2.11, 27.82], [-5.03, 2.14, 27.15], [-9.3, 6.03, 26.72], [-3.05, 0.17, 26.2], [-7.32, 0.21, 25.78], [-0.47, 0.25, 24.89], [-5.73, 6.16, 24.3], [-8.63, 2.29, 23.66], [-1.97, 2.23, 23.01], [-6.41, 0.31, 21.9], [-2.8, 7.59, 21.4], [-7.34, 4.39, 21.96], [-9.39, 2.12, 37.79], [-7.54, 4.08, 36.65], [-0.4, 4.08, 36.01], [-5.78, 2.12, 35.37], [-8.81, 6.04, 34.71], [-1.57, 6.04, 34.19], [-6.79, 4.09, 33.38], [-10.2, 4.08, 32.69], [-4.16, 4.07, 32.22], [-8.23, 6.05, 31.72], [-2.22, 6.02, 31.29], [-5.6, 6.04, 30.62], [-0.63, 4.07, 29.78], [-3.63, 4.07, 29.22], [-6.61, 4.09, 28.65], [-1.66, 6.03, 27.82], [-5.03, 6.06, 27.15], [-9.3, 2.1, 26.72], [-3.11, 4.08, 26.26], [-7.26, 4.09, 25.81], [-0.51, 3.92, 25.09], [-5.7, 2.14, 24.24], [-8.72, 5.9, 23.81], [-1.56, 5.81, 23.31], [-4.62, 3.35, 21.56], [-0.01, 3.92, 21.43], [-9.36, 0.11, 22.09]], "relaxed_positions_A": [[-5.08, 1.82, 7.01], [-2.63, 5.74, 7.02], [-0.8, 7.35, 7.17], [-1.77, 3.43, 7.17], [-3.21, 2.11, 7.46], [-4.5, 6.03, 7.46], [-3.56, 0.01, 7.71], [-4.15, 3.94, 7.71], [-1.72, 1.35, 8.49], [-0.85, 5.27, 8.5], [-1.98, 7.02, 8.73], [-0.59, 3.1, 8.73], [-4.2, 1.86, 9.21], [-3.51, 5.78, 9.21], [-0.16, 7.48, 9.54], [-2.41, 3.56, 9.54], [-4.99, 4.09, 10.37], [-2.72, 0.17, 10.37], [-0.95, 1.9, 10.72], [-1.62, 5.82, 10.72], [-3.17, 4.58, 11.07], [-4.54, 0.66, 11.07], [-3.49, 2.36, 11.42], [-4.22, 6.28, 11.42], [-1.64, 3.77, 12.08], [-0.93, 7.69, 12.08], [-1.96, 1.56, 12.43], [-0.6, 5.48, 12.43], [-4.21, 4.23, 12.77], [-3.5, 0.31, 12.77], [-0.14, 2.01, 13.12], [-2.43, 5.93, 13.12], [-5.0, 6.51, 13.98], [-2.71, 2.58, 13.98], [-0.93, 4.29, 14.33], [-1.64, 0.37, 14.33], [-3.17, 6.96, 14.67], [-4.53, 3.04, 14.67], [-3.5, 4.75, 15.02], [-4.21, 0.83, 15.02], [-1.65, 6.16, 15.69], [-0.93, 2.25, 15.68], [-1.98, 3.94, 16.04], [-0.61, 0.02, 16.03], [-4.2, 6.62, 16.37], [-3.55, 2.7, 16.39], [-0.14, 4.39, 16.72], [-2.44, 0.5, 16.73], [-5.01, 1.05, 17.6], [-2.74, 4.98, 17.6], [-0.86, 6.67, 17.89], [-1.73, 2.74, 17.92], [-3.2, 1.46, 18.35], [-4.54, 5.36, 18.43], [-3.49, 7.15, 18.63], [-4.22, 3.21, 18.74], [-1.6, 0.62, 19.32], [-0.96, 4.57, 19.3], [-1.92, 6.33, 19.5], [-0.62, 2.43, 19.46], [-4.4, 1.14, 20.04], [-3.34, 5.07, 20.06], [-0.16, 6.66, 20.33], [-2.38, 2.67, 20.38], [-10.22, 1.82, 7.01], [-7.77, 5.74, 7.02], [-5.93, 7.35, 7.17], [-6.91, 3.43, 7.17], [-8.35, 2.11, 7.46], [-9.64, 6.03, 7.46], [-8.7, 0.01, 7.71], [-9.29, 3.94, 7.71], [-6.86, 1.35, 8.49], [-5.99, 5.27, 8.5], [-7.12, 7.02, 8.73], [-5.73, 3.1, 8.73], [-9.34, 1.86, 9.21], [-8.65, 5.78, 9.21], [-5.3, 7.48, 9.54], [-7.55, 3.56, 9.54], [-10.13, 4.09, 10.37], [-7.86, 0.17, 10.37], [-6.09, 1.9, 10.72], [-6.76, 5.82, 10.72], [-8.31, 4.58, 11.07], [-9.68, 0.66, 11.07], [-8.63, 2.36, 11.42], [-9.36, 6.28, 11.42], [-6.78, 3.77, 12.08], [-6.07, 7.69, 12.08], [-7.1, 1.56, 12.43], [-5.74, 5.48, 12.43], [-9.35, 4.23, 12.77], [-8.64, 0.31, 12.77], [-5.28, 2.01, 13.12], [-7.57, 5.93, 13.12], [-10.14, 6.51, 13.98], [-7.85, 2.58, 13.98], [-6.07, 4.29, 14.33], [-6.78, 0.37, 14.33], [-8.31, 6.96, 14.67], [-9.67, 3.04, 14.67], [-8.64, 4.75, 15.02], [-9.35, 0.83, 15.02], [-6.78, 6.17, 15.69], [-6.06, 2.25, 15.7], [-7.09, 3.95, 16.04], [-5.74, 0.02, 16.04], [-9.33, 6.61, 16.36], [-8.62, 2.7, 16.37], [-5.27, 4.42, 16.78], [-7.56, 0.49, 16.73], [-10.14, 1.08, 17.55], [-7.82, 4.97, 17.58], [-6.02, 6.63, 17.93], [-6.83, 2.75, 17.97], [-8.31, 1.47, 18.32], [-9.66, 5.4, 18.28], [-8.62, 7.14, 18.6], [-9.32, 3.24, 18.64], [-6.74, 0.61, 19.35], [-6.1, 4.57, 19.48], [-7.07, 6.45, 19.62], [-5.83, 2.43, 19.62], [-9.52, 1.14, 19.9], [-8.54, 5.14, 19.95], [-5.17, 6.67, 20.27], [-7.63, 2.57, 20.44], [-9.33, 6.08, 37.81], [-7.48, 0.2, 36.67], [-0.34, 0.2, 36.04], [-5.72, 6.08, 35.4], [-8.75, 2.16, 34.74], [-1.51, 2.16, 34.21], [-6.72, 0.2, 33.41], [-10.14, 0.2, 32.71], [-4.1, 0.19, 32.25], [-8.17, 2.17, 31.75], [-2.16, 2.13, 31.31], [-5.53, 2.15, 30.65], [-0.57, 0.18, 29.81], [-3.56, 0.19, 29.24], [-6.55, 0.21, 28.68], [-1.6, 2.15, 27.85], [-4.96, 2.17, 27.17], [-9.23, 6.06, 26.74], [-2.98, 0.2, 26.22], [-7.25, 0.24, 25.81], [-0.43, 0.39, 24.85], [-5.66, 6.22, 24.29], [-8.47, 2.37, 23.77], [-2.12, 2.29, 23.0], [-6.36, 0.3, 21.93], [-2.81, 7.57, 21.41], [-7.28, 4.43, 21.96], [-9.33, 2.16, 37.81], [-7.48, 4.12, 36.67], [-0.34, 4.12, 36.04], [-5.72, 2.16, 35.4], [-8.75, 6.08, 34.74], [-1.51, 6.08, 34.21], [-6.72, 4.12, 33.41], [-10.14, 4.12, 32.71], [-4.1, 4.11, 32.25], [-8.17, 6.09, 31.75], [-2.16, 6.06, 31.31], [-5.53, 6.08, 30.65], [-0.57, 4.1, 29.81], [-3.56, 4.11, 29.24], [-6.55, 4.13, 28.68], [-1.6, 6.07, 27.85], [-4.96, 6.09, 27.17], [-9.23, 2.14, 26.74], [-3.05, 4.12, 26.27], [-7.18, 4.17, 25.82], [-0.46, 3.91, 25.08], [-5.6, 2.17, 24.29], [-8.71, 5.97, 23.77], [-1.46, 5.87, 23.29], [-4.64, 3.29, 21.6], [0.01, 3.77, 21.49], [-9.33, 0.32, 22.14]], "largest_force_eV_per_A": 0.064}, "notes_on_the_results": {"warnings": ["The joined cell has rearranged, moving an atom of Zr in Zr₅Te₄ by 3.0 Å, and another search could end elsewhere.", "The crystals have begun to react or mix, and the values include that. These atoms have lost at least half of their shortest bonds to their own crystal, and are bonded to the other: 1 Zr of Zr₅Te₄ (from Te to B)."]}, "run_times": ["structure search with the learned potential PET-MAD and D3 (182 atoms): 634 s on 16 vCPUs (AMD EPYC).", "r²SCAN+rVV10 relaxation of a slab in our DFT code, 7 runs (54 to 182 atoms): 39 to 691 s each on 16 vCPUs (AMD EPYC, Intel Xeon).", "r²SCAN+rVV10 single point of a slab in our DFT code, 3 runs (182 atoms): 270 to 331 s each on 60 vCPUs (AMD EPYC, Intel Xeon).", "r²SCAN+rVV10 single point of a slab in our DFT code, 4 runs (54 to 128 atoms): 82 to 309 s each on 16 vCPUs (AMD EPYC)."]}